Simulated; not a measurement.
{"subject": "a clean grain boundary", "material": "Os (hcp)", "boundary": "(10-13)[1-210] symmetric tilt boundary", "method": "Plane-wave PAW DFT in our DFT code, at 0 K, without vibrations or spin–orbit coupling. The cell is a periodic bicrystal of 40 atoms, with two equivalent boundaries about 12 Å apart. r²SCAN relaxed its atoms (to 0.01 eV/Å, from a shaken start in place of the program's test for saddles) and its third vector, with the other two held at r²SCAN's bulk lattice. The boundary's energy is the bicrystal's excess over the perfect crystal, on the same k-points in the plane. The work of separation is the energy to part one boundary into two faces in the same repeat, so it has no plastic work and no larger reconstruction. The faces are as the cut leaves them, and may keep part of the boundary. r²SCAN relaxed the faces on a coarser mesh, and their energy is on the bicrystal's. The values in PBEsol and RPBE are single points on r²SCAN's structures, scaled evenly to each method's own bulk volume. The bicrystal's mesh has 150 k-points, a Gaussian smearing of 0.15 eV is extrapolated to none, and the smooth cutoff's middle is 540 eV in r²SCAN, 450 eV in PBEsol and 450 eV in RPBE. The search for lower electronic states was on for these energies.", "search": "Potentials only proposed the structures. 1,856 trials, many with annealing, varied the grains' slide and the boundary's number of atoms, in repeats of up to 3 coincidence cells. Most ran on the learned potential NEP89, and the learned potential PET-MAD ranked the best. The first two searches, which were independent, ended on the same energy. No other form came close on the potential, and r²SCAN relaxed this one. The cut is the weakest that the potential found among 20 flat and wavy ones, with the two weakest compared in r²SCAN.", "lab_check": "This sort missed its lab check, of clean boundaries in metals. The median of three of our higher-energy boundaries stood for a polycrystal. The energies were measured hot, and ours are at 0 K. Works of separation are unchecked.", "our_tests": "These are of samples from all our crystals. Of 62 boundaries searched again, about three times as long and from other seeds, 4 fell by 3 to 5% in energy and no other by over 1%. In 30, grains 1.7 times as thick changed the energy by 1.3% on average (at most 6.5%), and the excess volume by 0.03 Å (10% of its mean). Relaxing 13 again, with no symmetry and the program's own tolerances and test for saddles, left 12 within 0.5%, while one grain of the other transformed. On six, VASP's r²SCAN was within 3% of our DFT code's in the work of separation, and in the energy within 4%, or 0.003 J/m² for a twin of 0.02.", "geometry": {"relation": "The upper grain is the lower one turned by 180° about the boundary's normal.", "disorientation_deg": 63, "lower_grain's_directions": {"x": "[1-210]", "y": "[30-3-2]"}, "r²SCAN_lattice_constants_A": [2.738, 2.738, 4.318], "in_series": ["symmetric tilt about [1-210], at 63° (the tilt angle, which is 0° on (0001))", "twins by 180° about the boundary's normal"]}, "boundary_energy_J_m2": {"r²SCAN": 0.932, "PBEsol": 0.952, "RPBE": 0.852}, "work_of_separation_J_m2": {"r²SCAN": 6.88, "PBEsol": 7.29, "RPBE": 5.97}, "agreement": "The methods agree on the sign of the boundary's energy, and span 11% of r²SCAN's value. The methods agree on the sign of the work of separation, and span 19% of r²SCAN's value.", "r²SCAN_plain_faces": {"about": "r²SCAN relaxed the perfect crystal's slab, 14 Å thick or more and in its smallest repeat, at the flat cut on this plane that the potential found weakest. Where the grains' planes differ, it's the mean of their two slabs. The work to those faces is the work of that cleaving less the boundary's energy.", "work_of_cleaving_the_perfect_crystal_J_m2": 7.84, "work_of_separation_to_those_faces_J_m2": 6.9}, "r²SCAN_form": {"about": "A bond joins atoms within 3.28 Å. An atom is disturbed if its nearest shells, of twelve or more atoms, lie, as a root mean square, over a tenth of the shortest bond from their places in either grain. A hole's radius is the distance from its middle to the nearest nucleus. Counts are for one boundary.", "excess_volume_A3_per_A2": 0.12, "repeat_in_coincidence_cells": 1, "repeat's_area_A2": 22.8, "the_boundary's_plane_is": "a mirror", "disturbed_atoms_per_nm2": 17.6, "net_bonds_missing_per_nm2": 4.4, "bonds_cut_in_separation_per_nm2": 52.7, "shortest_distances_A": {"bicrystal": {"Os–Os": 2.57}, "bulk": {"Os–Os": 2.68}}, "roomiest_hole's_radius_A": {"bicrystal": 2.1, "bulk": 1.91}}, "r²SCAN_sites": {"about": "The 4 most disturbed of the boundary's unlike sites, and then the bulk's.", "columns": ["element", "height_over_the_boundary_A", "in_each_repeat", "bonds", "shortest_bond_A", "mean_bond_A", "voronoi_volume_A3", "bader_charge_e"], "rows": [["Os", 0.0, 1, 12, 2.66, 2.7, 13.9, -0.04], ["Os", 0.0, 1, 12, 2.74, 2.76, 15.2, 0.0], ["Os", 1.28, 2, 11, 2.57, 2.68, 14.3, 0.0], ["Os", 1.35, 2, 12, 2.64, 2.72, 14.2, 0.01], ["Os", "bulk", null, 12, 2.68, 2.71, 14.0, 0.0]]}, "r²SCAN_structure": {"about": "The relaxed bicrystal, in Cartesian Å. One boundary lies at z = 12.42, and the other at about 0.", "cell": [[2.738, 0.0, 0.0], [1.369, 8.321, 0.0], [0.0, 0.0, 24.836]], "atoms": ["Os 2.74 4.62 0.00", "Os 1.37 0.13 0.00", "Os 2.74 2.09 1.28", "Os 1.37 6.57 1.35", "Os 1.37 4.13 2.35", "Os 1.37 0.32 2.65", "Os 2.74 6.17 3.61", "Os 2.74 2.37 3.89", "Os 1.37 8.21 4.87", "Os 1.37 4.39 5.07", "Os 1.37 1.91 6.13", "Os 2.74 6.41 6.29", "Os 2.74 3.93 7.35", "Os 2.74 0.11 7.54", "Os 1.37 5.95 8.52", "Os 1.37 2.15 8.80", "Os 2.74 8.00 9.76", "Os 2.74 4.19 10.07", "Os 2.74 1.75 11.07", "Os 1.37 6.23 11.14", "Os 1.37 3.70 12.42", "Os 2.74 8.19 12.42", "Os 1.37 6.23 13.70", "Os 2.74 1.75 13.77", "Os 2.74 4.19 14.77", "Os 2.74 8.00 15.07", "Os 1.37 2.15 16.03", "Os 1.37 5.95 16.31", "Os 2.74 0.11 17.29", "Os 2.74 3.93 17.48", "Os 2.74 6.41 18.54", "Os 1.37 1.91 18.71", "Os 1.37 4.39 19.77", "Os 1.37 8.21 19.96", "Os 2.74 2.37 20.94", "Os 2.74 6.17 21.22", "Os 1.37 0.32 22.18", "Os 1.37 4.13 22.48", "Os 1.37 6.57 23.49", "Os 2.74 2.09 23.55"]}, "run_times": ["search for the boundary's low forms, on the learned potential NEP89 (in LAMMPS) and the learned potential PET-MAD, 2 runs: 292 to 376 s each on 16 vCPUs (Intel Xeon).", "r²SCAN relaxation of the bulk, in our DFT code (2 atoms): 34 s on 16 vCPUs (AMD EPYC).", "r²SCAN relaxation of one form of the boundary, with single points of it and of the perfect crystal, in our DFT code (40 atoms): 331 s on 16 vCPUs (Intel Xeon).", "r²SCAN single points of the bicrystal and the perfect crystal, in our DFT code (40 atoms): 1,238 s on 16 vCPUs (Intel Xeon).", "search for the weakest cut, on the learned potential PET-MAD (40 atoms): 59 s on 16 vCPUs (AMD EPYC).", "r²SCAN relaxation and single point of the cleaved cell, in our DFT code, 3 runs (24 to 40 atoms): 880 to 1,672 s each on 16 vCPUs (Intel Xeon).", "PBEsol relaxation of the bulk, in our DFT code (2 atoms): 21 s on 16 vCPUs (AMD EPYC).", "PBEsol single points of the bicrystal and the perfect crystal, in our DFT code (40 atoms): 222 s on 16 vCPUs (Intel Xeon).", "PBEsol single point of the cleaved cell, in our DFT code (40 atoms): 225 s on 16 vCPUs (AMD EPYC).", "RPBE relaxation of the bulk, in our DFT code (2 atoms): 18 s on 16 vCPUs (AMD EPYC).", "RPBE single points of the bicrystal and the perfect crystal, in our DFT code (40 atoms): 459 s on 16 vCPUs (Intel Xeon).", "RPBE single point of the cleaved cell, in our DFT code (40 atoms): 348 s on 16 vCPUs (AMD EPYC).", "search for the perfect crystal's weakest flat cut, on the learned potential PET-MAD (24 atoms): 25 s on 8 vCPUs (AMD EPYC)."]}